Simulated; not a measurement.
{"material": "amorphous TeO₂", "defect": "N in place of O", "method": "These results are calculated by density functional theory, in the hybrid HSE06 unless a key names another functional. The film is modelled by 6 periodic cells, with no surface, which were chosen from 8 for a low energy and a wide gap. First the learned potential PET-MAD-S 1.6 quenched them from the melt at about 50 K/ps, with springs to keep hot anions from pairing. r²SCAN then aged each by keeping whichever of over 100 local disturbances lowered it, and r²SCAN+rVV10 relaxed it to zero stress. Plain r²SCAN then relaxed its atoms once more. Each site is a random O atom of a cell. The film only relaxes about the defect, and isn't melted or annealed with it, so an impurity that was there during growth may be bonded otherwise. Our plane-wave PAW DFT code relaxed each charge at fixed volume and spin, first in r²SCAN (500 eV) from distorted starts and from the neighbouring charges' structures, and then in HSE06 (450 eV) from the best of those, at Γ. Spin–orbit coupling and zero-point motion are left out. Charged cells have Kumagai and Oba's correction, and vertical levels that of Gake et al., both in our own code, with the film's dielectric constants from perturbation theory in r²SCAN, at Γ in one to three of its cells.", "known_error": "In our tests, mostly on vacancies, H and main-group guests in oxides and nitrides, a site's thermodynamic level in HSE06 moved by 0.05 eV in VASP at the same structures (root mean square), by 0.2 in a cell four times as large, and by 0.2 with 60% more starts, which moved a mean of six sites by 0.1. Most hardly moved, and a few by 1 eV or more. Those starts moved HSE06's vertical levels by 0.4 eV, and formation energies in both HSE06 and r²SCAN by 0.2, apart from two sites in Si₃N₄. Where we compared them, HSE06's gaps of such cells lay from about 1.5 eV under measured ones (SiO₂ and AlN) to about 1 over (Nb₂O₅), so whether a level near an edge is in a real film's gap isn't settled.", "check_against_measurements": "In HSE06, eleven vertical levels in amorphous oxides were 0.9 eV from measured absorption, photoemission and detrapping energies (root mean square), which misses our bar of 0.6, though an absorption also has the attraction that these leave out. The error in a change was 1.2 eV, against 2.1 for predicting none. HSE06's thermodynamic levels in two silicate glasses failed against redox potentials in melts: under 80% of pairs were in order, and changes were worse than predicting none. A melt compensates each charge and these cells don't, and the errors follow the defect's charge, by about 1 eV for each unit.", "definitions": "A level is the Fermi level at which two relaxed charges are equal in energy, whatever barrier lies between them. A vertical level keeps the atoms of its first charge, and has no attraction between electron and hole. Each method's edges are its own highest filled and lowest empty levels of the same cell with nothing added. They can be tail states, and they and the film's own traps can lie on the miscoordinated atoms that a fast quench leaves. U is the level at which a charge gains an electron less that at which it loses one. It is given only at sites where every carrier is on or beside the defect, so its mean needn't be the difference of the mean levels. A carrier counts as spread if under about half of it lies in a sphere of 15 atoms' volume. So small a cell can't hold a shallow, hydrogen-like state. A state with no unpaired electron is spin-restricted. Each method has its own state of each charge, which is the lowest that it found, except that one with a spread carrier has to be 0.7 eV lower to count, and one with a carrier trapped elsewhere 0.5 eV. Charges that weren't tried can be lower, as the film itself can trap further carriers. A bond is any contact within 0.45 Å of the covalent radii's sum that no third atom bridges at over 80°. Formation energies have the Fermi level at the method's own valence edge, and exchange atoms with N₂ molecules and O₂ molecules. They leave out what the glass itself gained, where undoing the defect shows a gain. An atom's spin or share is that in its Voronoi cell.", "charges_tried": ["+1", "0", "−1"], "site": "3 of 6", "place_angstrom": [6.04, 2.11, 4.54], "bonds_of_the_O_that_was_there_in_r2scan": "Te at 1.93, Te at 1.94 Å", "the_host_cells_atoms_by_number_of_bonds_in_r2scan": {"O": {"1": 4, "2": 59, "3": 5}, "Te": {"3": 6, "4": 21, "5": 7}}, "structure_before_relaxing_made_from_the_r2scan_host": {"lattice_angstrom": [[11.689, 0.413, 0.108], [0.408, 12.159, -0.186], [0.103, -0.189, 11.283]], "positions_angstrom": {"O1": [3.26, 4.94, 6.33], "O2": [4.18, 8.96, 10.59], "O3": [10.74, 4.18, 10.02], "O4": [5.55, 7.62, 1.23], "O5": [5.64, 3.93, 7.05], "O6": [0.35, 11.66, 9.03], "O7": [6.47, 4.13, 11.32], "O8": [8.82, 3.0, 3.57], "O9": [9.01, 12.42, 3.95], "O10": [1.46, 7.11, 0.15], "O11": [7.77, 5.45, 6.95], "O12": [10.88, 8.06, 4.29], "O13": [7.81, 9.71, 9.44], "O14": [1.95, 4.43, 10.61], "O15": [10.85, 7.01, 6.99], "O16": [8.89, 3.19, 0.95], "O17": [8.99, 0.51, 8.38], "O18": [0.44, 1.87, 5.2], "O19": [8.43, 5.95, 0.67], "O20": [6.99, 1.53, 10.5], "O21": [9.34, 10.75, 6.12], "O22": [8.94, 6.04, 4.64], "O23": [3.32, 7.07, 8.17], "O24": [5.22, 1.36, 7.02], "O25": [9.99, 0.0, 0.33], "O26": [1.69, 9.09, 3.88], "O27": [10.62, 7.76, 0.66], "O28": [4.15, 11.23, 5.41], "O29": [8.18, 9.56, 4.22], "O30": [6.61, 2.47, 1.99], "O31": [1.73, 1.72, 9.94], "O32": [3.09, 8.32, 1.69], "O33": [6.19, 5.41, 9.15], "O34": [1.6, 1.04, 2.68], "O35": [4.72, 3.92, 3.41], "O36": [8.31, 3.49, 9.14], "O37": [-0.43, -0.4, 6.59], "O38": [5.25, 12.32, 0.53], "O39": [4.53, 6.67, 3.9], "O40": [9.64, 10.31, 2.04], "O41": [8.12, 8.68, 0.53], "O42": [9.12, 7.38, 9.28], "O43": [6.41, 10.2, 6.38], "O44": [9.87, 3.98, 5.93], "O45": [3.16, 2.78, 8.02], "O46": [11.67, 6.57, 9.51], "O47": [1.32, 6.47, 2.78], "O48": [2.12, 3.72, 2.27], "O49": [3.59, 11.19, 2.5], "O50": [4.33, 10.13, 8.07], "O51": [3.75, 5.55, 1.47], "O52": [4.48, 1.19, 9.74], "O53": [6.17, 12.07, 3.06], "O54": [6.7, 7.77, 7.94], "O55": [3.46, 1.34, 4.48], "O56": [1.02, 9.96, -0.29], "O57": [2.28, 9.59, 6.5], "O58": [5.37, 9.34, 3.53], "O59": [10.89, 2.61, 7.91], "O60": [13.44, 7.4, 5.84], "O61": [10.43, 5.86, 2.52], "O62": [10.73, 1.4, 2.59], "O63": [6.58, 7.69, 5.28], "O64": [7.82, 2.35, 6.4], "O65": [0.48, 2.58, 0.81], "O66": [7.73, 11.53, 0.38], "O67": [3.0, 11.38, 9.91], "Te68": [7.51, 4.32, 1.57], "Te69": [2.09, 5.96, 7.38], "Te70": [4.98, 1.97, 2.93], "Te71": [4.38, 9.57, 6.23], "Te72": [6.7, 0.92, 5.91], "Te73": [9.26, 10.42, 0.15], "Te74": [0.16, 5.71, -0.1], "Te75": [0.6, 11.78, -0.38], "Te76": [10.84, 6.19, 4.36], "Te77": [8.11, 4.29, 5.34], "Te78": [9.74, 10.68, 4.1], "Te79": [10.57, 11.31, 7.82], "Te80": [9.13, 7.36, 1.74], "Te81": [5.95, 5.99, 7.35], "Te82": [7.79, 8.96, 6.11], "Te83": [2.77, 12.04, 4.05], "Te84": [2.89, 9.55, 9.37], "Te85": [10.13, 6.02, 8.36], "Te86": [2.26, 3.03, 0.23], "Te87": [6.46, 3.32, 9.58], "Te88": [9.98, 2.54, 9.64], "Te89": [4.12, 3.04, 6.4], "Te90": [8.81, 1.54, 2.38], "Te91": [10.5, 1.92, 6.14], "Te92": [3.95, 7.2, 0.35], "Te93": [7.35, 7.98, 9.83], "Te94": [6.05, 7.59, 3.32], "Te95": [1.2, 8.15, 1.98], "Te96": [6.43, 12.06, 10.26], "Te97": [5.39, 10.77, 1.97], "Te98": [0.35, 2.43, 2.8], "Te99": [0.9, 8.7, 5.53], "Te100": [2.93, 0.85, 8.75], "Te101": [3.2, 5.15, 3.25], "N102": [6.04, 2.11, 4.54]}}, "gap_in_hse06_ev": 3.94, "gap_in_r2scan_ev": 3.1, "levels": [{"charges": "+1/0", "above_valence_edge_in_hse06_ev": 2.03, "below_conduction_edge_in_hse06_ev": 1.91, "above_valence_edge_in_r2scan_ev": 1.43}, {"charges": "0/−1", "above_valence_edge_in_hse06_ev": 1.11, "below_conduction_edge_in_hse06_ev": 2.83, "above_valence_edge_in_r2scan_ev": 0.7}, {"charges": "+1/−1", "above_valence_edge_in_hse06_ev": 1.57, "below_conduction_edge_in_hse06_ev": 2.37, "above_valence_edge_in_r2scan_ev": 1.07}], "vertical_levels": [{"from_charge": "+1", "to_charge": "0", "above_valence_edge_in_hse06_ev": 3.42, "below_conduction_edge_in_hse06_ev": 0.53}, {"from_charge": "0", "to_charge": "+1", "above_valence_edge_in_hse06_ev": 0.4, "below_conduction_edge_in_hse06_ev": 3.54}, {"from_charge": "0", "to_charge": "−1", "above_valence_edge_in_hse06_ev": 2.39, "below_conduction_edge_in_hse06_ev": 1.55}, {"from_charge": "−1", "to_charge": "0", "above_valence_edge_in_hse06_ev": 0.07, "below_conduction_edge_in_hse06_ev": 3.87}], "u_by_charge_in_hse06_ev": {"0": -0.92}, "states_in_hse06": [{"charge": "+1", "unpaired_electrons": 0, "carriers": "on or beside the defect", "lowest_of_the_charges_tried_at_fermi_levels": "below 1.57 eV", "formation_energy_in_hse06_ev": 2.25, "formation_energy_in_r2scan_ev": 2.78, "correction_included_in_hse06_ev": 0.08, "bonds_of_the_added_N": "Te at 1.99, Te at 2.02, Te at 2.04 Å", "trapped_pairs": [{"what": "two holes, on a Te that five or six short bonds show to be hexavalent", "mainly_on": [{"atom": "Te89", "from_the_added_atom_angstrom": 2.0, "bonds": "O at 1.86, O at 1.87, O at 1.95, O at 1.96, O at 1.99, N at 2.04 Å"}]}], "unpaired_electrons_tried_in_either_method": [0, 2], "starts": {"HSE06": 1, "r²SCAN": 12}, "largest_force_ev_per_angstrom": 0.021, "relaxed_positions_of_atoms_that_moved_over_0.15_angstrom": {"O1": [3.26, 4.22, 5.67], "O2": [4.08, 9.09, 10.71], "O4": [5.52, 7.8, 1.28], "O5": [5.5, 3.81, 7.09], "O12": [10.83, 7.91, 4.23], "O15": [10.96, 6.79, 6.89], "O21": [9.58, 10.78, 6.1], "O23": [3.38, 6.02, 7.95], "O24": [5.25, 1.16, 7.05], "O26": [1.64, 8.8, 3.96], "O28": [3.9, 11.29, 5.63], "O34": [1.7, 1.2, 2.93], "O35": [4.82, 4.08, 3.16], "O37": [-0.27, -0.29, 6.66], "O38": [5.23, 12.52, 0.68], "O42": [9.18, 7.41, 9.09], "O45": [3.07, 2.61, 7.71], "O46": [11.77, 6.5, 9.41], "O47": [1.2, 6.37, 2.6], "O49": [3.55, 11.39, 2.88], "O50": [4.19, 10.14, 8.14], "O51": [3.76, 5.65, 1.36], "O53": [6.12, 12.21, 3.21], "O55": [3.13, 1.6, 5.05], "O57": [2.27, 9.21, 6.57], "O58": [5.37, 9.47, 3.61], "O60": [13.55, 6.96, 5.75], "O61": [10.27, 5.78, 2.43], "Te69": [2.12, 5.16, 7.0], "Te70": [5.0, 2.13, 2.93], "Te76": [10.74, 6.06, 4.25], "Te83": [2.57, 12.21, 4.35], "Te84": [2.75, 9.62, 9.55], "Te89": [4.27, 2.67, 6.28], "Te94": [6.08, 7.74, 3.3], "Te96": [6.32, 12.06, 10.4], "Te97": [5.25, 10.92, 2.19], "Te99": [0.94, 8.25, 5.6], "Te101": [3.27, 5.24, 3.12], "N102": [5.64, 2.28, 4.81]}}, {"charge": "0", "unpaired_electrons": 1, "carriers": "on or beside the defect", "formation_energy_in_hse06_ev": 4.28, "formation_energy_in_r2scan_ev": 4.21, "bonds_of_the_added_N": "Te at 1.96, Te at 1.96, Te at 2.28 Å", "atoms_with_most_spin": [{"atom": "N102", "spin": 0.27}, {"atom": "Te89", "spin": 0.24, "from_the_added_atom_angstrom": 2.3, "bonds": "O at 1.88, O at 1.91, O at 2.01, O at 2.11, O at 2.26, N at 2.28 Å"}, {"atom": "O1", "spin": 0.12, "from_the_added_atom_angstrom": 3.7, "bonds": "Te at 1.90, Te at 2.11 Å"}], "unpaired_electrons_tried_in_either_method": [1], "starts": {"HSE06": 1, "r²SCAN": 12}, "largest_force_ev_per_angstrom": 0.03, "relaxed_positions_of_atoms_that_moved_over_0.15_angstrom": {"O1": [3.21, 4.57, 5.93], "O21": [9.51, 10.77, 6.1], "O23": [3.42, 6.54, 7.99], "O24": [5.33, 1.27, 7.09], "O26": [1.63, 8.95, 3.9], "O28": [4.0, 11.26, 5.54], "O45": [3.15, 2.62, 7.79], "O47": [1.21, 6.43, 2.67], "O49": [3.6, 11.33, 2.71], "O55": [3.24, 1.49, 4.82], "O57": [2.26, 9.38, 6.52], "O60": [13.46, 7.19, 5.77], "Te69": [2.15, 5.56, 7.15], "Te83": [2.65, 12.14, 4.21], "Te89": [4.32, 2.82, 6.3], "Te97": [5.33, 10.87, 2.09], "Te99": [0.89, 8.48, 5.55], "N102": [5.89, 2.25, 4.74]}}, {"charge": "−1", "unpaired_electrons": 0, "lowest_of_the_charges_tried_at_fermi_levels": "above 1.57 eV", "formation_energy_in_hse06_ev": 5.39, "formation_energy_in_r2scan_ev": 4.92, "correction_included_in_hse06_ev": 0.06, "bonds_of_the_added_N": "Te at 1.91, Te at 1.92, Te at 2.53 Å", "unpaired_electrons_tried_in_either_method": [0], "starts": {"HSE06": 1, "r²SCAN": 7}, "largest_force_ev_per_angstrom": 0.04, "relaxed_positions_of_atoms_that_moved_over_0.15_angstrom": {"O55": [3.34, 1.37, 4.61], "N102": [5.99, 2.27, 4.67]}}]}